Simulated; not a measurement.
{"formula": "Hf2ZrFe", "space_group": "Cmcm", "property": "orbital make-up of the electronic states", "method": {"name": "r²SCAN, with Löwdin's projections of the states", "program": "our DFT code", "known_error": "In our tests on 61 crystals, our DFT code and VASP agreed within 0.05 eV on a centre and 1 point on a share nine times in ten, but another choice of orbitals often changes a share by 10 to 60% of itself, and typically moves a centre by 0.1 eV, or by 0.3 for an early metal's d and 0.7 for a metal's p."}, "notes": ["Our DFT code projects the states on free atoms' orbitals, made orthogonal by Löwdin's method, and our own script averages over energy, so counts and shares are approximate.", "A shell's centre is the mean energy of the middle 80% of its filled states, over all its element's atoms, and its marks are the means around their 10% and 90% points. Its count includes its share of the bonds, so a formally empty shell has one too.", "Energies are from the Fermi level, and states are counted down to −12 eV, or −17 for Hf 5d and Zr 4d. A shell may have gaps between its marks, so its centre is a mean and needn't be a level. Weight in a distant band can pull a mark far out, and the centre too.", "Densities of states are of both spins, and are converged to about 5%, except beside narrow peaks and in dips. Those at the Fermi level are averaged over about 0.1 eV, so beside a steep edge they take in its tail.", "The rest of the states lies in shells that aren't named, such as most elements' outer s, or in no orbital, as between the atoms. Most metals' empty p shells aren't projected on, so their neighbours' counts and shares take in part of that weight.", "These states are calculated without spin–orbit coupling, which would split Hf 5d.", "The remaining notes are on the crystal's structure and ground state.", "r²SCAN puts the magnetic metals Cr, Fe and Co too low in energy beside many of their compounds, so one that has been made can seem unstable, most of all where that element is among its competing phases.", "r²SCAN can give a metal moments that are too large, or that the real one lacks, and can choose the wrong order."], "caution": "The crystal's structure or ground state is in some doubt; see the notes after the results.", "structure": {"cell": {"a": 3.307, "b": 11.078, "c": 8.589}, "sites": [["Hf", "8f", 0, 0.1385, 0.06], ["Zr", "4c", 0, 0.4362, 0.25], ["Fe", "4c", 0, 0.7433, 0.25]], "relaxed_in": "r²SCAN", "starting_structure": "a calculated one from the Alexandria database"}, "values": {"filled_shells": {"Hf 5d": {"electrons_per_atom": 3.1, "centre_eV": -1.77, "lower_mark_eV": -3.5, "upper_mark_eV": -0.4}, "Zr 4d": {"electrons_per_atom": 3.1, "centre_eV": -1.59, "lower_mark_eV": -3.5, "upper_mark_eV": -0.3}, "Fe 3d": {"electrons_per_atom": 6.9, "centre_eV": -2.04, "lower_mark_eV": -3.2, "upper_mark_eV": -0.7}}, "states_at_the_fermi_level_per_eV_per_atom": 0.94, "mean_states_per_eV_per_atom_in_ranges_from_the_fermi_level": {"−1.5 to 0 eV": 1.15, "−0.3 to 0 eV": 1.0, "0 to 0.3 eV": 0.91, "0 to 1.5 eV": 1.0}, "shares_at_the_fermi_level_percent": {"Hf 5d": 40, "Zr 4d": 26, "Fe 3d": 17, "the rest": 16}, "states_at_the_fermi_level_per_eV_per_atom_of_its_element": {"Hf 5d": 0.76, "Zr 4d": 0.99, "Fe 3d": 0.65}}, "ground_state": {"method": "r²SCAN", "program": "our DFT code", "energy_above_hull_meV_per_atom": 92, "magnetic_order": "antiferromagnetic", "kind_of_order_is_decided_in_this_method": false}, "notes_on_the_results": {"notes": ["Within 1.5 eV of the Fermi level the density of states, per eV and atom and averaged over about 0.1 eV, is highest (1.48) at −0.85 eV. Within 1.5 eV of the Fermi level it is lowest (0.84) at +1.10 eV.", "The remaining notes are on the crystal's structure and ground state.", "The magnetic order is undecided, since the lowest states are too close to rank with confidence."]}, "run_times": {"this_property": ["Our DFT code, r²SCAN single point with density of states (16 atoms, 176 k-points, 960-point k-mesh for the density of states, spin-polarised): 4.0 min on 16 vCPUs (AMD EPYC)."]}}